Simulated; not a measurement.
{"formula": "Rb4CaPu3O12", "space_group": "Im-3m", "property": "magnetic ground state among collinear orders", "method": {"name": "r²SCAN+U (U = 1 eV on Pu)", "program": "dft", "known_error": "Our tests don't give its error for the magnetic order of a compound of Np or Pu, and it can choose the wrong order, or give one to a crystal that really has none."}, "notes": ["The moments are spins alone, and a site's is that within a sphere whose radius is about 0.4 of its atom's shortest bond.", "A label such as O1 counts that element's sites, in the structure's order.", "The values with spin–orbit coupling rest on a further run, with no atom moved and the spins started along c. All the others leave it out. A small change in an actinide's spin doesn't show that the coupling matters little.", "The moments on plutonium are the spins alone, without the orbital moment, which opposes the spin and is usually as large or larger. The real moments on plutonium, and their order, may be quite different, or they may vanish."], "caution": "Some of these results are doubtful; see the notes after them.", "values": {"magnetic_order": "ferromagnetic", "kind_of_order_is_decided_in_this_method": true, "net_moment_μB_per_formula_unit": 6.0, "magnetisation_T": 0.22, "site_moments_μB": {"Pu": 1.97, "O1": -0.09, "O2": -0.12}, "with_spin_orbit": {"sizes_of_spin_moments_μB": {"Pu": 1.8}, "net_spin_moment_μB_per_formula_unit": 5.65}, "without_it_on_the_same_k_points": {"sizes_of_spin_moments_μB": {"Pu": 1.97}, "net_spin_moment_μB_per_formula_unit": 6.0}, "list_of_orders": [{"order": "parallel spins", "energy_meV_per_magnetic_atom": 0}, {"order": "spins opposed in 1/6 of the Pu–Pu pairs at 4.31 Å and 1/3 at 6.09 Å", "energy_meV_per_magnetic_atom": 1.8}, {"order": "spins opposed in 1/3 of the Pu–Pu pairs at 4.31 Å and half at 6.09 Å", "energy_meV_per_magnetic_atom": 3.2}, {"order": "spins opposed in 1/3 of the Pu–Pu pairs at 4.31 Å and 2/3 at 6.09 Å", "energy_meV_per_magnetic_atom": 3.8}, {"order": "spins opposed in all of the Pu–Pu pairs at 4.31 Å and none at 6.09 Å", "energy_meV_per_magnetic_atom": 8.6}]}, "structure": {"cell": {"a": 8.617}, "sites": [["Rb", "8c", 0.25, 0.25, 0.25], ["Ca", "2a", 0, 0, 0], ["Pu", "6b", 0, 0.5, 0.5], ["O", "12d", 0.25, 0, 0.5], ["O", "12e", 0.2767, 0, 0]], "relaxed_in": "r²SCAN+U (U = 1 eV on Pu)", "starting_structure": "a calculated one from the Alexandria database"}, "ground_state": {"method": "r²SCAN+U", "program": "dft", "energy_above_hull_meV_per_atom": 0}, "notes_on_the_results": {"notes": ["By their coarse meshes of k-points, the list's energies can be several meV off.", "The pairs that O bridges at over 140° are Pu–O–Pu at 4.31 Å (180°).", "This is the lowest state found from eight collinear starts. The list's distances and energies, per Pu, are from rougher runs with fewer k-points, on the structure relaxed from parallel spins. With the two compared states relaxed and with the full k-points, the best other state of short period (spins opposed in 1/3 of the pairs at 4.31 Å and half at 6.09 Å) lies 2.6 meV per Pu higher. An order that turns over less often, as with two layers up and two down, or unevenly, as with one spin in four, lies closer to parallel spins, at +1.5 meV per Pu with the full k-points, but isn't counted as the best other state. The list leaves out further states, from +6.4 up.", "An order of the f orbitals shifts atoms by up to 0.08 Å, which is averaged out in the structure that is given. Before that averaging, Pu has 6 O (2 at 1.92, 2 at 2.07 and 2 at 2.24 Å).", "The electrons with a U may settle in several states, and this is the lowest that a search found in this cell. The orbitals with a U have less symmetry than the starting structure, and the atoms were free to follow."]}}